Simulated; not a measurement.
{"material": "amorphous SiO₂/largely crystalline HfO₂ with an oxide layer of 75% Ga and 25% Ge", "family": "dipole layers between amorphous silica and largely crystalline hafnia", "design": {"dopant": "Ge", "codopant": "Ga", "share": 75}, "added_cations_1e14_per_cm2": {"Ga": 5.44, "Ge": 1.81}, "method": "Learned potentials made this structure. NEP89 quenched the two films, and PET-MAD relaxed them, and then, with every mass set to 25 u, melted the middle of the stack at 5000 K, held it at 3200 K for 4.5 ps, cooled it to 1400 K in 9 ps and then to 100 K, and relaxed it. r²SCAN at 500 eV (PAW, Γ point, dipole correction) then relaxed it for up to 12 steps, towards 0.12 eV/Å. Atoms tagged 0 stayed where the potentials put them, and those tagged 2 moved as one body. The undoped stacks' and crystalline oxides' values were calculated beforehand in the DFT code, with the same PAW files. A threshold shift is the vacuum step of a blank, which is the same stack with a layer of HfO₂, less this stack's.", "check_against_measurements": "This method missed its check: for six elements, differences between mean shifts were 0.32 V off, where 0.25 was allowed and predicting no change gives 0.44. That supports a large change's direction, and not its size. The other quantities are unchecked. No measured shift was compared for Ga. No measured shift was compared for Ge.", "limits": "There is no silicon channel, gate metal or fixed charge, and the layer was put at the interface by hand. The potentials have no explicit long-range electrostatics. PET-MAD's energies favour large dipoles more than r²SCAN's do, so it probably exaggerates differences between layers. The slab's free faces can set its gap. The melt's height is fixed by an assumed volume for each oxide, which the added thickness mostly repeats.", "note": "This is one small glass. Its step scatters from glass to glass by 0.6 to 1.2 V, depending on the layer, so only the mean of many is a prediction. A state's shares are as the DFT code divides it among the atoms, and another division would give other shares.", "zero_of_the_shifts": "The blank only adds HfO₂ to HfO₂, which should shift nothing, yet its vacuum step lies 0.26 ± 0.05 V from that of the stack with no layer, for an unknown cause. So the zero of these shifts is unsure by about that much, and those from the blank were mostly more negative than the measured ones.", "threshold_shift_of_all_cells_V": {"mean": 0.175, "standard_error": 0.072, "cells": 128, "mean_from_the_stack_with_no_layer": 0.44}, "r2SCAN": {"vacuum_step_hafnia_less_silica_eV": -1.389, "slab_gap_eV": 3.671, "highest_filled_state_shares": {"Si": 0.0, "O": 0.94, "Hf": 0.06, "Ga": 0.0, "Ge": 0.0}, "lowest_empty_state_shares": {"Si": 0.0, "O": 0.39, "Hf": 0.58, "Ga": 0.03, "Ge": 0.0}, "threshold_shift_V": 0.229, "largest_force_left_eV_per_angstrom": 0.111, "dopants": {"Ga": {"effective_coordination_number": 4.42, "oxygen_bond_angstrom": 1.896, "share_of_its_oxygens_on_Si": 0.17, "share_of_its_oxygens_on_Hf": 0.87}, "Ge": {"effective_coordination_number": 4.3, "oxygen_bond_angstrom": 1.789, "share_of_its_oxygens_on_Si": 0.11, "share_of_its_oxygens_on_Hf": 1.0}}, "Si_O_Si_bridges": 42, "oxygens_on_one_Si": 13, "O_O_bonds": 0}, "structure_from_the_learned_potentials": {"cell_angstrom": [10.5, 10.5, 29.0], "elements": "Si Si O O Si O Si O Si Si O O O O O O Si O O Si O O Si O O O O O Si O O O O Si O O Si Si O O Si O Si Si O O Si Si O O O O O O Si O O O O O O O Si O O Si O Si Si O O Si O O O O O O Hf O Hf O O O Hf O O O O O O O Hf O O Hf O O O Hf O Hf Hf Hf Hf O Hf O Hf Hf O Hf O O O O O Hf O O Hf Hf O O Hf Hf O O O O O O O O O Hf Hf O O O Hf O Hf Hf Ga Ga O O Ga O Ge O O Ga O O Ga O O O O O Ge O Ga", "tags": "010100001110000111011110010011111110011000011100010101100011100111101110222111122111211111221222111121221221211221212112212121111211122211211112111111111111111111111", "positions_angstrom": [[4.026, 0.804, 6.155], [7.598, 4.168, 11.355], [7.85, 9.579, 5.309], [8.407, 7.07, 9.497], [6.425, 9.243, 6.067], [7.815, 1.216, 8.523], [9.622, 6.257, 5.985], [5.628, 2.714, 8.803], [4.956, 7.391, 11.032], [3.2, 9.488, 13.324], [3.601, 4.332, 10.12], [0.784, 2.546, 5.464], [5.471, 4.987, 5.516], [0.204, 5.222, 5.284], [9.85, 6.064, 7.603], [5.738, 7.188, 9.647], [6.711, 1.834, 9.649], [1.825, 10.216, 9.757], [6.724, 6.075, 7.577], [7.006, 6.326, 9.15], [10.239, 4.406, 9.633], [2.777, 2.186, 8.942], [0.071, 4.273, 11.214], [9.876, 7.841, 5.638], [8.093, 5.905, 5.475], [5.093, 8.944, 11.369], [2.8, 4.302, 5.404], [1.184, 4.244, 7.477], [5.429, 5.253, 13.204], [5.795, 0.797, 10.537], [1.708, 6.106, 9.11], [2.259, 8.987, 12.072], [6.646, 4.286, 12.679], [4.011, 3.309, 8.886], [7.034, 5.012, 10.098], [3.598, 0.368, 7.689], [8.024, 10.09, 8.433], [2.589, 5.6, 10.386], [4.195, 8.395, 14.059], [4.524, 2.376, 5.999], [1.084, 0.961, 5.768], [5.212, 10.276, 5.683], [9.383, 9.387, 5.879], [9.0, 8.163, 10.547], [1.426, 5.185, 11.481], [0.136, 8.307, 10.436], [1.238, 4.073, 5.865], [2.177, 0.593, 8.478], [4.113, 4.438, 7.656], [1.302, 1.858, 14.081], [6.049, 7.687, 5.668], [3.434, 6.876, 10.864], [2.629, 0.649, 5.287], [8.298, 9.543, 9.951], [5.47, 10.428, 11.878], [6.734, 9.429, 7.669], [9.28, 9.691, 7.484], [1.032, 0.646, 7.355], [7.594, 2.654, 10.757], [4.096, 0.264, 12.77], [4.308, 1.618, 16.786], [10.432, 10.447, 5.186], [4.257, 4.004, 6.099], [8.655, 7.726, 12.057], [9.1, 4.607, 11.866], [1.096, 9.483, 11.04], [0.084, 10.431, 11.851], [0.467, 5.274, 8.497], [2.133, 6.322, 17.759], [5.715, 5.852, 14.748], [0.893, 4.884, 14.076], [6.55, 6.152, 5.982], [5.446, 9.821, 23.002], [7.912, 8.401, 21.659], [2.897, 9.944, 23.115], [1.516, 1.177, 17.214], [8.299, 5.522, 17.496], [0.239, 1.34, 21.147], [0.813, 8.689, 15.477], [10.42, 9.972, 23.158], [9.748, 1.398, 22.805], [7.744, 8.37, 14.603], [0.14, 8.27, 21.048], [9.904, 10.013, 15.318], [9.515, 4.735, 22.672], [3.915, 9.085, 17.031], [6.761, 2.977, 15.722], [9.147, 1.478, 13.97], [4.317, 3.078, 19.087], [0.221, 4.855, 20.987], [3.008, 6.602, 23.043], [7.936, 4.55, 21.488], [2.838, 2.832, 17.605], [0.512, 3.061, 22.952], [8.381, 6.427, 23.133], [6.668, 10.006, 21.432], [6.157, 7.828, 17.216], [2.73, 4.828, 18.145], [5.35, 4.924, 21.029], [2.329, 3.634, 13.916], [5.476, 1.345, 21.196], [4.958, 8.516, 18.824], [4.151, 8.284, 22.553], [1.841, 3.057, 21.426], [8.004, 10.322, 18.069], [2.664, 8.311, 21.139], [1.553, 10.007, 21.509], [2.755, 6.794, 16.263], [4.203, 1.098, 22.806], [10.44, 1.548, 19.02], [1.1, 6.7, 19.163], [9.573, 8.076, 22.71], [0.321, 6.487, 23.014], [3.931, 10.423, 19.122], [2.742, 4.849, 21.198], [9.345, 1.156, 17.29], [5.729, 1.788, 23.814], [7.016, 4.88, 16.058], [10.427, 7.134, 14.686], [8.599, 3.007, 23.514], [6.877, 6.376, 21.616], [4.641, 5.159, 19.091], [7.987, 0.917, 22.084], [8.752, 6.455, 19.872], [4.271, 4.985, 22.707], [4.55, 7.589, 15.817], [10.061, 3.55, 16.005], [9.472, 3.258, 19.119], [8.997, 0.247, 19.645], [3.428, 3.062, 22.876], [1.174, 10.06, 19.42], [5.182, 8.506, 20.908], [1.628, 2.722, 19.341], [5.5, 6.814, 22.99], [2.681, 1.193, 21.285], [1.635, 6.511, 21.445], [9.888, 5.14, 18.953], [5.548, 5.026, 17.382], [5.96, 4.34, 23.494], [2.668, 3.562, 15.776], [10.427, 1.658, 15.636], [8.615, 5.494, 14.763], [7.92, 10.274, 14.396], [6.789, 2.854, 22.574], [0.024, 1.477, 12.715], [2.479, 10.1, 17.914], [0.579, 2.837, 11.693], [6.9, 0.242, 16.072], [7.654, 7.047, 18.395], [4.023, 4.479, 13.219], [6.014, 1.707, 16.617], [3.578, 6.952, 18.711], [2.145, 9.754, 14.532], [5.02, 1.406, 19.365], [0.521, 5.776, 17.068], [1.219, 8.686, 17.411], [8.751, 7.131, 13.773], [6.167, 6.718, 19.523], [6.553, 9.729, 19.359], [8.951, 8.468, 18.105], [6.574, 1.551, 18.301], [5.572, 6.539, 12.248], [10.338, 5.248, 15.419], [6.712, 0.051, 12.888], [0.123, 8.454, 19.047]]}, "structure_after_r2SCAN": {"cell_angstrom": [10.5, 10.5, 29.0], "elements": "Si Si O O Si O Si O Si Si O O O O O O Si O O Si O O Si O O O O O Si O O O O Si O O Si Si O O Si O Si Si O O Si Si O O O O O O Si O O O O O O O Si O O Si O Si Si O O Si O O O O O O Hf O Hf O O O Hf O O O O O O O Hf O O Hf O O O Hf O Hf Hf Hf Hf O Hf O Hf Hf O Hf O O O O O Hf O O Hf Hf O O Hf Hf O O O O O O O O O Hf Hf O O O Hf O Hf Hf Ga Ga O O Ga O Ge O O Ga O O Ga O O O O O Ge O Ga", "tags": "010100001110000111011110010011111110011000011100010101100011100111101110222111122111211111221222111121221221211221212112212121111211122211211112111111111111111111111", "positions_angstrom": [[4.026, 0.804, 6.155], [7.568, 4.169, 11.346], [7.85, 9.579, 5.309], [8.381, 7.093, 9.446], [6.425, 9.243, 6.067], [7.815, 1.216, 8.523], [9.622, 6.257, 5.985], [5.628, 2.714, 8.803], [4.93, 7.421, 10.966], [3.132, 9.576, 13.198], [3.605, 4.332, 10.109], [0.784, 2.546, 5.464], [5.471, 4.987, 5.516], [0.204, 5.222, 5.284], [9.85, 6.064, 7.603], [5.712, 7.193, 9.592], [6.716, 1.841, 9.623], [1.795, 10.212, 9.734], [6.724, 6.075, 7.577], [6.99, 6.329, 9.136], [10.217, 4.438, 9.633], [2.781, 2.183, 8.947], [0.048, 4.308, 11.206], [9.876, 7.841, 5.638], [8.093, 5.905, 5.475], [5.029, 8.977, 11.27], [2.8, 4.302, 5.404], [1.184, 4.244, 7.477], [5.37, 5.319, 13.121], [5.773, 0.786, 10.434], [1.704, 6.11, 9.102], [2.197, 8.964, 12.004], [6.584, 4.321, 12.645], [4.018, 3.303, 8.879], [7.037, 5.018, 10.081], [3.598, 0.368, 7.689], [8.024, 10.09, 8.433], [2.597, 5.598, 10.36], [4.143, 8.51, 13.926], [4.524, 2.376, 5.999], [1.084, 0.961, 5.768], [5.212, 10.276, 5.683], [9.383, 9.387, 5.879], [8.958, 8.175, 10.501], [1.441, 5.181, 11.466], [0.09, 8.295, 10.401], [1.238, 4.073, 5.865], [2.177, 0.593, 8.478], [4.113, 4.438, 7.656], [1.234, 1.975, 13.987], [6.049, 7.687, 5.668], [3.418, 6.881, 10.837], [2.629, 0.649, 5.287], [8.276, 9.567, 9.948], [5.393, 10.461, 11.768], [6.734, 9.429, 7.669], [9.28, 9.691, 7.484], [1.032, 0.646, 7.355], [7.569, 2.649, 10.763], [3.996, 0.341, 12.589], [4.148, 1.861, 16.586], [10.432, 10.447, 5.186], [4.257, 4.004, 6.099], [8.556, 7.763, 11.99], [9.073, 4.59, 11.86], [1.039, 9.478, 10.988], [0.04, 10.444, 11.794], [0.467, 5.274, 8.497], [1.966, 6.545, 17.562], [5.61, 5.96, 14.65], [0.71, 4.982, 13.892], [6.55, 6.152, 5.982], [5.263, 10.078, 22.794], [7.728, 8.659, 21.452], [2.713, 10.202, 22.908], [1.38, 1.39, 17.015], [8.168, 5.734, 17.341], [0.058, 1.599, 20.945], [0.748, 8.819, 15.291], [10.236, 10.23, 22.951], [9.564, 1.656, 22.598], [7.63, 8.525, 14.537], [-0.04, 8.513, 20.843], [9.842, 10.144, 15.154], [9.331, 4.993, 22.465], [3.773, 9.287, 16.834], [6.642, 3.121, 15.522], [9.055, 1.602, 13.807], [4.115, 3.308, 18.909], [0.045, 5.094, 20.791], [2.824, 6.86, 22.835], [7.752, 4.807, 21.281], [2.664, 3.069, 17.392], [0.328, 3.318, 22.744], [8.197, 6.685, 22.926], [6.484, 10.264, 21.225], [6.03, 8.054, 17.059], [2.588, 5.06, 17.937], [5.174, 5.154, 20.832], [2.189, 3.78, 13.693], [5.292, 1.603, 20.989], [4.795, 8.755, 18.636], [3.968, 8.542, 22.346], [1.657, 3.314, 21.219], [7.837, 10.525, 17.894], [2.48, 8.569, 20.932], [1.369, 10.265, 21.301], [2.578, 7.018, 16.058], [4.019, 1.356, 22.598], [10.234, 1.792, 18.834], [0.947, 6.926, 18.974], [9.39, 8.334, 22.503], [0.137, 6.745, 22.807], [3.752, 10.664, 18.913], [2.558, 5.107, 20.991], [9.187, 1.328, 17.096], [5.545, 2.046, 23.606], [6.917, 5.001, 15.926], [10.323, 7.268, 14.547], [8.415, 3.265, 23.307], [6.694, 6.634, 21.408], [4.473, 5.377, 18.9], [7.803, 1.175, 21.877], [8.594, 6.69, 19.698], [4.087, 5.243, 22.5], [4.438, 7.736, 15.688], [9.923, 3.711, 15.883], [9.235, 3.478, 18.939], [8.796, 0.494, 19.469], [3.244, 3.32, 22.669], [0.986, 10.308, 19.216], [5.003, 8.754, 20.71], [1.407, 3.005, 19.118], [5.316, 7.072, 22.782], [2.498, 1.451, 21.077], [1.451, 6.769, 21.237], [9.72, 5.345, 18.784], [5.441, 5.198, 17.236], [5.776, 4.598, 23.286], [2.489, 3.791, 15.568], [10.315, 1.828, 15.481], [8.487, 5.631, 14.638], [7.827, 10.421, 14.295], [6.605, 3.112, 22.367], [-0.013, 1.508, 12.622], [2.318, 10.321, 17.701], [0.599, 2.873, 11.637], [6.731, 0.405, 15.913], [7.501, 7.259, 18.211], [3.95, 4.578, 13.098], [5.856, 1.886, 16.427], [3.425, 7.179, 18.484], [2.088, 9.908, 14.388], [4.838, 1.647, 19.156], [0.382, 5.948, 16.898], [1.08, 8.876, 17.237], [8.621, 7.277, 13.717], [5.999, 6.962, 19.336], [6.364, 9.984, 19.164], [8.798, 8.692, 17.935], [6.403, 1.789, 18.113], [5.586, 6.603, 12.18], [10.216, 5.39, 15.264], [6.603, 0.101, 12.804], [-0.034, 8.674, 18.853]]}, "run_times": ["melt and quench of 2 cells with the learned potential PET-MAD, 64 runs (165 atoms): 2,608 to 5,691 s each on 4 vCPUs (AMD EPYC, Intel Xeon).", "r²SCAN relaxation, 128 runs (165 atoms): 103 to 816 s each on 16 vCPUs (AMD EPYC, Intel Xeon).", "HSE06 single point, 4 runs (165 atoms): 396 to 759 s each on 16 vCPUs (AMD EPYC)."]}